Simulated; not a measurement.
{"formula": "MgPt6Ge", "space_group": "P4/mmm", "property": "orbital make-up of the electronic states", "method": {"name": "r²SCAN, with Löwdin's projections of the states", "program": "our DFT code", "known_error": "In our tests on 61 crystals, our DFT code and VASP agreed within 0.05 eV on a centre and 1 point on a share nine times in ten, but another choice of orbitals often changes a share by 10 to 60% of itself, and typically moves a centre by 0.1 eV, or by 0.3 for an early metal's d and 0.7 for a metal's p."}, "notes": ["Our DFT code projects the states on free atoms' orbitals, made orthogonal by Löwdin's method, and our own script averages over energy, so counts and shares are approximate.", "A shell's centre is the mean energy of the middle 80% of its filled states, over all its element's atoms, and its marks are the means around their 10% and 90% points. Its count includes its share of the bonds, so a formally empty shell has one too.", "Energies are from the Fermi level, and states are counted down to −12 eV, or −17 for Ge 4s and Ge 4p. A shell may have gaps between its marks, so its centre is a mean and needn't be a level. Weight in a distant band can pull a mark far out, and the centre too.", "Densities of states are of both spins, and are converged to about 5%, except beside narrow peaks and in dips. Those at the Fermi level are averaged over about 0.1 eV, so beside a steep edge they take in its tail.", "The rest of the states lies in shells that aren't named, such as most elements' outer s, or in no orbital, as between the atoms. Most metals' empty p shells aren't projected on, so their neighbours' counts and shares take in part of that weight.", "These states are calculated without spin–orbit coupling, which would split Pt 5d."], "values": {"filled_shells": {"Pt 5d": {"electrons_per_atom": 9.0, "centre_eV": -3.43, "lower_mark_eV": -5.9, "upper_mark_eV": -1.1}, "Ge 4s": {"electrons_per_atom": 1.6, "centre_eV": -8.53, "lower_mark_eV": -11.4, "upper_mark_eV": -1.1}, "Ge 4p": {"electrons_per_atom": 2.6, "centre_eV": -5.3, "lower_mark_eV": -7.7, "upper_mark_eV": -1.6}}, "states_at_the_fermi_level_per_eV_per_atom": 0.64, "mean_states_per_eV_per_atom_in_ranges_from_the_fermi_level": {"−1.5 to 0 eV": 0.81, "−0.3 to 0 eV": 0.66, "0 to 0.3 eV": 0.54, "0 to 1.5 eV": 0.32}, "shares_at_the_fermi_level_percent": {"Pt 5d": 90, "Ge 4p": 2, "the rest": 8}, "states_at_the_fermi_level_per_eV_per_atom_of_its_element": {"Pt 5d": 0.77, "Ge 4s": 0.011, "Ge 4p": 0.084}}, "structure": {"cell": {"a": 3.919, "c": 7.885}, "sites": [["Mg", "1a", 0, 0, 0], ["Pt", "1c", 0.5, 0.5, 0], ["Pt", "1d", 0.5, 0.5, 0.5], ["Pt", "4i", 0, 0.5, 0.2501], ["Ge", "1b", 0, 0, 0.5]], "relaxed_in": "r²SCAN", "starting_structure": "a calculated one from the Alexandria database"}, "ground_state": {"method": "r²SCAN", "program": "our DFT code", "energy_above_hull_meV_per_atom": 36, "magnetic_order": "none"}, "notes_on_the_results": {"notes": ["Within 1.5 eV of the Fermi level the density of states, per eV and atom and averaged over about 0.1 eV, is highest (1.49) at the lower end of that range. Within 1.5 eV of the Fermi level it is lowest (0.13) at +0.75 eV."]}, "run_times": {"this_property": ["Our DFT code, r²SCAN single point with density of states (8 atoms, 405 k-points, 2,601-point k-mesh for the density of states): 14 s on 16 vCPUs (AMD EPYC)."]}}